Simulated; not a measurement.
{"property": "adsorption energy", "adsorbate": "Cl2", "adsorbate_name": "chlorine", "adsorbate_formula": "Cl2", "surface": "bare Ir(111)", "series": ["Adsorption of the halogens on bare Ir(111), changing the halogen", "Adsorption of chlorinating gases on bare Ir(111), changing the gas", "Adsorption of Cl2 on the close-packed faces of bare metals, changing the metal"], "definition": "The energy of the slab with one adsorbate, less those of the relaxed clean slab and the free adsorbate, so that a negative one means binding. It has no zero-point, thermal or spin–orbit term.", "method": "Plane-wave PAW DFT, with a dipole correction and Gaussian smearing of 0.2 eV, extrapolated to none. r²SCAN+rVV10 relaxed the slabs at a cutoff of 570 eV with a shifted 2×2 mesh, and their energies are single points with a shifted 3×3 mesh. rev-vdW-DF2, vdW-DF2 and RPBE each relaxed the lowest structure and its references again, with no search of its own (so a looser form may be lower in it) and with the slab scaled to its own lattice, at 510 eV (570 for vdW-DF2). The free adsorbate is in a box, at Γ with 0.01 eV of smearing. The DFT code's cutoffs are the middle of a smooth edge, and its single points have its search for lower electronic states. The slab's runs have no spin.", "slab": "The slab was cut from the bulk crystal, with 4 atomic layers. The lowest 2 are held at the bulk's places. Its cell has 64 Ir, and one adsorbate on one side, which is 0.98 per nm².", "search": "The learned potential PET-MAD with D3 and another learned potential proposed poses from 208 starts and 24 further moves. DFT took a few steps in 6 trials, and went on to relax 2. The search was for the whole molecule, and didn't look for its reactions, whose products may lie much lower. Starts were put in contact, so a barrier may lie between the gas and a structure here.", "known_errors": "Against 21 measured energies of atoms, CH₃, CO and NO on late transition metals, most at a higher coverage than ours, r²SCAN+rVV10 failed our check. It missed them by 0.55 eV on average (23% of their mean), always binding too strongly, and changes between like cases by 0.14 eV (38%). The other methods' errors in the energies were 20% in rev-vdW-DF2, 8% in vdW-DF2 and 8% in RPBE. For CO and NO alone r²SCAN+rVV10's error was 51%, and it put CO on another site on 4 of 5 metals where it is measured on top. None of those adsorbates had Cl. Against the RPA on its own structures, on Cu, Ru, Mo and TiN, r²SCAN+rVV10 bound molecules more strongly by 0.42 eV on average (44%, in 38 cases), and atoms and radicals by 0.45 eV (12%, in 17). rev-vdW-DF2 did so by 21% and 13%. In 70 random cases, two searches that were at least as thorough as this one differed by over 0.05 eV in five (by up to 1.2 eV, or about 50%), and in a sixth only one of them found a minimum with the molecule whole. So a lower structure is missed in a few per cent or more. In 25 cases, 1.3 to 2 times the area moved the energy by 0.02 eV on average (1%), and 0.19 at most. On ten metallic faces two more held layers moved CO's and O's energies by 0.06 eV on average (2%), and by 0.13 at most. ", "outcome": "No start stayed whole when DFT relaxed it, even one that began with no bond to the surface, so there is no value for the whole adsorbate. The rest is for the lowest product of those starts or of the same at other sites, which needn't be the lowest that there is.", "energy_of_that_product_eV": {"r²SCAN+rVV10": -3.85, "rev-vdW-DF2": -3.41, "vdW-DF2": -2.79, "RPBE": -2.49}, "agreement": "The 4 functionals agree on the sign. They span 1.36 eV, or 35% of r²SCAN+rVV10's value.", "in_r²SCAN+rVV10": {"geometry": {"about": "A bond here is a distance within 0.4 Å of the sum of two covalent radii, or 0.3 Å with H.", "binding": "It is split into 2 × Cl (bonded to the surface's Ir). Within the adsorbate 1 Cl–Cl bond opened.", "bonds_to_the_surface": {"adsorbate Cl to surface Ir": {"ang": [2.46, 2.48, 2.49, 2.49, 2.49, 2.5], "bond_index_ICOBI": [0.26, 0.25, 0.25, 0.25, 0.25, 0.24]}}, "height_of_its_lowest_Cl_over_the_outermost_Ir_ang": 1.91, "largest_move_in_the_slab_but_for_H_ang": {"Ir": 0.06}, "shortest_distance_to_its_periodic_images_ang": 7.17}, "rVV10's_term_within_the_whole_eV": -0.41, "bader_charges_e": {"net_on_the_adsorbate's_atoms": -0.73, "at_its_closest_bonds_before_and_after": {"adsorbate Cl": [0.0, -0.37], "surface Ir": [-0.07, 0.05]}}, "dipole_of_the_free_adsorbate_debye": 0.0, "work_function_clean_and_covered_eV": [5.63, 5.26], "d_band_centre_of_the_clean_site_from_the_fermi_level_eV": {"Ir": -2.32}, "other_relaxed_structures": [{"binding": "It is split into 2 × Cl (bonded to the surface's Ir). Within the adsorbate 1 Cl–Cl bond opened.", "energy_from_the_same_zero_eV": -3.66}], "structure": {"about": "In Å, from the slab's nearest atom, with z along the outward normal.", "cell_ang": [[10.844, 0.0, 0.0], [-5.422, 9.391, 0.0], [0.0, 0.0, 24.0]], "adsorbate": ["Cl 2.71 1.56 1.90", "Cl -1.35 -0.79 1.91"], "nearest_atoms_of_the_slab": ["Ir 0.00 0.00 0.00", "Ir 4.10 2.37 0.01", "Ir 2.72 -0.05 0.01", "Ir -1.36 -2.40 0.02", "Ir 1.30 2.38 0.01", "Ir -2.76 0.03 0.02", "Ir 5.43 -0.03 -0.02", "Ir 2.69 4.72 -0.02", "Ir 1.38 -2.38 -0.02", "Ir -1.38 2.38 -0.02", "Ir -4.11 -2.37 -0.01"]}}, "as_the_other_functionals_relaxed_it": {"rev-vdW-DF2": {"lattice_longer_by_percent": 0.6, "bond_from_its_Cl_to_Ir_ang": 2.48}, "vdW-DF2": {"lattice_longer_by_percent": 4.0, "bond_from_its_Cl_to_Ir_ang": 2.59}, "RPBE": {"lattice_longer_by_percent": 1.4, "bond_from_its_Cl_to_Ir_ang": 2.52}}, "orbital_levels_from_the_vacuum_eV": {"about": "An empty level within 1.2 eV of the vacuum is left out.", "r²SCAN+rVV10": {"free_adsorbate": {"highest_filled": -7.58, "lowest_empty": -4.12}}}, "runs_below": "They are those on the slab with its adsorbate, and any that ran out of memory. The references' had like inputs, and are left out with their warnings. The first steps were stopped after six on purpose, which the DFT code can call a failure.", "run_times": ["relaxations with a learned potential, and not DFT (66 atoms): 15 s on one shared H100.", "search for poses with the learned potential PET-MAD-S 1.6.0 and D3 (66 atoms): 448 s on 16 vCPUs (AMD EPYC).", "r²SCAN+rVV10 first steps from several poses in the DFT code, 2 runs (66 atoms): 294 to 468 s each on 8 vCPUs (AMD EPYC).", "r²SCAN+rVV10 relaxation, 2 runs (66 atoms): 134 to 586 s each on 8 vCPUs (AMD EPYC, Intel Xeon).", "r²SCAN+rVV10 single point, 2 runs (66 atoms): 400 to 658 s each on 8 vCPUs (AMD EPYC, Intel Xeon).", "rev-vdW-DF2 relaxation (66 atoms): 150 s on 8 vCPUs (Intel Xeon).", "rev-vdW-DF2 single point (66 atoms): 123 s on 8 vCPUs (Intel Xeon).", "vdW-DF2 relaxation (66 atoms): 213 s on 8 vCPUs (AMD EPYC).", "vdW-DF2 single point (66 atoms): 85 s on 8 vCPUs (AMD EPYC).", "RPBE relaxation (66 atoms): 103 s on 8 vCPUs (AMD EPYC).", "RPBE single point (66 atoms): 250 s on 8 vCPUs (Intel Xeon)."]}